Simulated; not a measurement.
{"formula": "Hf2Ga", "space_group": "I4/mcm", "property": "dilute substitutional solute", "of": {"solute": "Cr"}, "method": {"name": "r²SCAN supercell, relaxed in a fixed cell and corrected for its strain", "program": "dft", "known_error": "In pure non-magnetic metals, plain r²SCAN missed 22 measured heats of solution by 0.13 eV on average and up to 0.5, 32 changes of volume by 0.6 Å³ and up to 3.8, with transition metals' the worst, and 18 bindings with a vacancy by 0.07 eV and up to 0.2, and all three heats at saturation were 0.3 to 0.7 eV too high; no compound was checked."}, "notes": ["One atom of Cr took the place of one of Ga or Hf in a supercell of 48 atoms that repeats every 10.5 Å, and the atoms were relaxed in the fixed cell. Each of two unlike sites was calculated.", "The values leave out spin–orbit coupling."], "structure": {"cell": {"a": 6.682, "c": 5.263}, "sites": [["Hf", "8h", 0.1541, 0.6541, 0], ["Ga", "4a", 0, 0, 0.25]], "relaxed_in": "r²SCAN", "starting_structure": "a measured one from the Crystallography Open Database"}, "values": {"replaces": "Ga", "heat_of_solution_from_its_element_eV": 0.68, "chemical_potential_of_the_replaced_atom_for_that_heat_from_its_element_eV": -1.4, "heat_of_solution_at_saturation_eV": 0.68, "change_of_volume_Å3_per_solute_atom": 0.1, "solute_moment_μB": 2.8}, "ground_state": {"method": "r²SCAN", "program": "dft", "energy_above_hull_meV_per_atom": 0, "magnetic_order": "none"}, "notes_on_the_results": {"notes": ["Its heat of solution on Ga is 0.68 eV, counted from antiferromagnetic bcc Cr (space group Im-3m). That is for the growth of the host that favours the solute most, with a chemical potential, counted from the element at 0 K, of −1.40 eV for Ga, in equilibrium with elemental Hf. The heat would be 0.98 eV on Hf, in the growth that favours each. So those differences needn't be site preferences. The Cr prefers the site of Ga to that of Hf by 0.39 eV where the host is grown poorest in Ga, and the site of Ga to that of Hf by 0.13 eV where it is poorest in Hf. None of the compounds of Cr that were calculated would form first in that growth, so the heat at saturation is the same. The higher the heat at saturation, the less dissolves. r²SCAN puts the magnetic metal Cr too low in energy beside many of its compounds, so a heat that is counted from it may be some tenths of an eV too high, above all where the solute loses its moment.", "With the Cr on Ga, relaxing moves the nearest atoms: 2 Ga by 0.02 Å inwards; 8 Hf by under 0.01 Å. The Cr stays on the site, and as nearest neighbours has 2 Ga at 2.62 Å and 8 Hf at 2.85 Å. By the cell's stress and the host's bulk modulus, each atom of Cr would hardly change the crystal's volume, by 0.1 Å³. The Cr has a moment of 2.78 μB. A real solute's may fluctuate or be screened, which this calculation can't show, and its size and heat depend on it. The cell has a net moment of 3.16 μB, along the solute's.", "On Hf the Cr would change the volume by −5.7 Å³, has a moment of 3.28 μB, and has 4 Ga at 2.80 Å and 7 Hf at 2.82 to 3.38 Å.", "No site between the atoms was calculated. Each cell was relaxed again after the Cr had been pushed 0.3 Å off its place, so that no symmetry could hold it. That gained no more than 0.02 eV. A lower form may still have been missed. Zero-point motion and the entropy of vibrations are left out."]}, "run_times": {"this_property": ["Choice of a supercell: 4 s on 16 vCPUs (AMD EPYC).", "r²SCAN single point, 3 runs (6 atoms, 1,536 k-points): 16 to 20 s each on 4 vCPUs (AMD EPYC), summing to 54 s.", "r²SCAN single point, 4 runs (48 atoms, spin-polarised): from 70 s (3×3×3 k-mesh) to 7.7 min (192 k-points) on 16 vCPUs (AMD EPYC), summing to 17 min.", "r²SCAN relaxation in a fixed cell, 8 runs (48 atoms, 3×3×3 k-mesh): from 46 s (4 steps) to 5.7 min (spin-polarised, 6 steps) on 16 vCPUs (AMD EPYC), summing to 19 min.", "Together these used 9.5 vCPU-hours.", "Its runs, timed or not, include those on the perfect crystal, but not any shared ones behind its elements' energies and its competing phases."]}}